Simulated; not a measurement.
{"series": "MoCp2* → Mo(Cp)* + (Cp)* (Cp is cyclopentadienyl, C5H5), on the clean faces of conductors", "what_changes": "the face", "about": "These values are gathered from the members' own records, and the series may have further members that aren't given here. A pair of members is compared in the methods that have both. The methods disagree on it if two put it in opposite orders, each by more than any stated margin, and it's otherwise too close to tell if one is within that margin. Signs are counted likewise. A percentage is null where the mean size is within the margin. Agreement between methods doesn't show that they're right.", "quantities": [{"quantity": "the reaction's energy, in eV", "methods_and_checks": ["Plane-wave PAW DFT. rev-vdW-DF2 made the structures and vibrations, from starts that learned potentials proposed, and r²SCAN+rVV10, optB88-vdW and RPBE are single points on those structures. optB88-vdW is close kin to rev-vdW-DF2, so their agreement shows little, and RPBE has no dispersion, so it binds large fragments too weakly. A star marks what is adsorbed. Each fragment is alone in its cell on a clean face, where a film that grows is crowded and rough. Energies are electronic, with no zero-point energy unless they say so. Against 9 binding energies of H, O and small molecules on Ru, Rh and Ir, derived from measurements, the mean absolute error was 0.33 eV (29% of the mean size) in rev-vdW-DF2, 0.49 (43%) in r²SCAN+rVV10, 0.33 (29%) in optB88-vdW and 0.29 (25%) in RPBE. In rev-vdW-DF2, all of them were too strong. RPBE's error is mostly that of NH₃ and two alkanes, which it binds too weakly or not at all. In rev-vdW-DF2, 7 differences between them of over 0.2 eV (0.61 on average) were 25% off, and 100% had the right sign. So rev-vdW-DF2 missed our pass mark (0.2 eV and 25%, with differences under 50% off and 85% right in sign). Trends between faces are barely tested. No measured case had a halogen, a precursor or a large ligand, or was on Mo or a compound. In all 26 whole reactions that were checked against tabulated enthalpies (of metal halides, carbonyls and RuO₄), all four methods put the way from the gaseous precursor to the film too far uphill, by a mean 1.6 to 1.9 eV a molecule (47% to 57% of the mean size). Their spread doesn't show this error, and how it's shared among the steps is unknown."], "members": [{"member": "Mo(110)", "note": "MoCp2* has a ring that lies on the slab, and holds its Mo by only one carbon, so it's well on the way to splitting. Mo(Cp)* has a ring that lies on the slab, and holds its Mo by only one carbon, so it's well on the way to splitting.", "rev-vdW-DF2": -0.1, "r²SCAN+rVV10": -0.09, "optB88-vdW": -0.06, "RPBE": 0.15}, {"member": "Mo(111)", "note": "MoCp2* has a ring that lies on the slab, and holds its Mo by only one carbon, so it's well on the way to splitting.", "rev-vdW-DF2": -0.63, "r²SCAN+rVV10": -0.63, "optB88-vdW": -0.76, "RPBE": -1.24}, {"member": "Mo(321)", "note": "MoCp2* has a ring that lies on the slab, and holds its Mo by only one carbon, so it's well on the way to splitting.", "rev-vdW-DF2": -0.48, "r²SCAN+rVV10": -0.46, "optB88-vdW": -0.51, "RPBE": -0.66}, {"member": "Mo₃Si(110)", "note": "MoCp2* has a ring that lies on the slab, and holds its Mo by only one carbon, so it's well on the way to splitting.", "r²SCAN+rVV10": -1.07, "optB88-vdW": -1.16, "RPBE": -1.45}, {"member": "Mo₅Si₃(110)", "rev-vdW-DF2": -0.5, "r²SCAN+rVV10": -0.53, "optB88-vdW": -0.49, "RPBE": -0.59}, {"member": "hexagonal MoSi₂(10-11)", "note": "MoCp2* moves an atom of the slab by 0.86 Å, so it doesn't simply lie on the face as that was cut.", "rev-vdW-DF2": 0.09, "r²SCAN+rVV10": 0.11, "optB88-vdW": -0.01, "RPBE": -0.61}, {"member": "tetragonal MoSi₂(110)", "rev-vdW-DF2": 0.05, "r²SCAN+rVV10": 0.05, "optB88-vdW": 0.05, "RPBE": 0.07}, {"member": "tetragonal MoSi₂(112)", "note": "(Cp)* moves an atom of the slab by 1.29 Å, so it doesn't simply lie on the face as that was cut.", "rev-vdW-DF2": -1.89, "r²SCAN+rVV10": -1.99, "optB88-vdW": -1.82, "RPBE": -2.09}, {"member": "β-Mo₂N(001)", "note": "MoCp2* has a ring that lies on the slab, and holds its Mo by only one carbon, so it's well on the way to splitting.", "rev-vdW-DF2": 0.05, "r²SCAN+rVV10": 0.07, "optB88-vdW": -0.02, "RPBE": -0.25}]}, {"quantity": "the barrier, as the rise from the reactants to the highest of them, the top and the products, in eV"}]}